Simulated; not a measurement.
{"material": "amorphous Si₆₄La₃₆ oxide", "family": "silicate glasses and oxynitrides", "design": {"base": "Si", "second": "La", "second_percent": 36, "third": null, "third_percent": 0, "fourth": null, "fourth_percent": 0, "nitrogen": 0}, "nominal_atomic_percent": {"La": 12.77, "O": 64.54, "Si": 22.7}, "method": "One cell of this glass, which learned potentials quenched from the melt and DFT then relaxed. One cell's values scatter about the glass's. Springs kept the hot anions from pairing. So fast a quench leaves more disorder than a real glass has, and the composition may really crystallise or unmix. VASP then calculated the cells in r²SCAN+rVV10 at one k-point, without spin. A cell counts as relaxed if no force is over 0.15 eV/Å. A learned potential proposes how the ions follow a strain or a field, and directions in which it slides are pinned. That can leave one cell's modulus a fifth too high. The moduli are Voigt's averages, an upper bound. Neighbours are counted within 1.32 times the cation's usual distance to its three nearest anions, and their means are over the cations. The mean bond length averages each kind of bond's median. The formation energy is from the elements' crystals and molecules, whose runs had their own cutoff and k-meshes, with no correction. The electrons' responses are plain r²SCAN's. The spectrum is of independent electrons on a finer mesh, with the empty bands raised by HSE06's shift. Tauc's line is fitted where α is 30,000 to 200,000 per cm, and no gap is given where it ends well below the cells' lowest transitions. The index is at 633 nm, from ε∞ in a finite field, with that spectrum's dispersion.", "check_against_measurements": {"summary": "Against measurements on dense films and bulk glasses of oxides and oxynitrides, this method's mean error, and its root-mean-square error in a change, were: density 1% low and 5% (45 cases); Young's modulus 18% low and 21% (29 cases); index 1% high and 3% (34 cases); dielectric constant κ 3% low and 37% (76 cases); Tauc gap 13% low and 23% (31 cases, and 1 with no value). Over amorphous materials of all sorts, they were 1% high and 2% for 50 bond lengths, and 1% high and 13% for 53 coordination numbers. No formation energy or thermal conductivity was compared.", "properties": {"density": {"bar": "met", "least_change_taken_as_resolved": "12%"}, "Young's modulus": {"bar": "missed, with an error in a change of 21% (23% among films), against a bar of 11% and 64% for predicting no change", "least_change_taken_as_resolved": "26%"}, "refractive index": {"bar": "missed, with an error in a change of 4.1% among films, against a bar of 3.5% and 19% for predicting no change", "least_change_taken_as_resolved": "7%"}, "dielectric constant κ": {"bar": "missed, with an error in a change of 37% (45% among films), against a bar of 15% and 90% for predicting no change", "least_change_taken_as_resolved": "57%"}, "Tauc gap": {"bar": "missed, with an error in a change of 23%, against a bar of 9% and 39% for predicting no change", "least_change_taken_as_resolved": "26%"}, "mean bond length": {"bar": "missed, with an error in a change of 2.7% among films, against a bar of 2% and 22% for predicting no change", "least_change_taken_as_resolved": "4%"}, "mean coordination number": {"bar": "missed, with an error in a change of 13% (15% among films), against a bar of 10% and 69% for predicting no change", "least_change_taken_as_resolved": "17%"}}}, "known_limit": "In the comparison with measurements, five of nine films with much La or Zr had a calculated κ of 1.6 to 1.8 times the measured one, though two of LaLuO₃ had a third too little. So a rise in κ that comes from adding either may not be real.", "atoms_in_the_cell": {"La": 12, "O": 62, "Si": 22}, "density_g_per_cm3": 4.094, "youngs_modulus_gpa": 78.412, "mean_coordination": 5.147, "mean_bond_length_angstrom": 2.07, "formation_energy_ev_per_atom": -3.274, "static_dielectric_constant": 10.339, "refractive_index": 1.735, "tauc_gap_ev": 6.423, "bulk_modulus_gpa": 69.411, "shear_modulus_gpa": 29.889, "electronic_dielectric_constant": 2.962, "hse06_gap_between_levels_at_gamma_ev": 5.581, "failures": [], "structure_from_the_learned_potential": {"cubic_cell_side_angstrom": 11.032, "positions_angstrom": {"La": [[1.074, 1.408, 9.744], [7.983, 2.28, 0.996], [10.786, 1.926, 5.207], [2.999, 9.263, 4.796], [5.352, 6.26, 7.017], [9.829, 9.098, 5.084], [0.516, 5.49, 4.559], [5.454, 10.452, 7.53], [7.807, 2.847, 7.905], [4.853, 5.357, 2.664], [2.651, 4.673, 10.408], [6.19, 9.86, 1.009]], "O": [[8.618, 2.808, 3.087], [0.702, 5.773, 10.522], [11.014, 10.174, 1.206], [8.95, 7.503, 8.361], [7.651, 5.525, 7.16], [6.342, 8.125, 8.099], [1.426, 2.839, 0.652], [3.685, 8.112, 7.13], [0.521, 3.138, 3.235], [2.919, 4.538, 3.931], [6.459, 1.364, 6.409], [1.234, 7.883, 8.08], [7.406, 3.603, 10.224], [1.993, 7.293, 3.671], [6.076, 3.353, 2.285], [3.242, 5.888, 8.322], [10.339, 1.537, 1.409], [10.109, 10.968, 3.616], [4.749, 10.025, 10.03], [9.422, 0.069, 6.526], [5.331, 4.083, 8.805], [1.569, 8.196, 1.203], [3.733, 2.251, 2.801], [0.954, 4.189, 6.361], [3.549, 0.071, 6.25], [2.402, 10.364, 0.202], [5.82, 1.504, 8.903], [4.992, 4.681, 0.293], [5.7, 1.01, 1.239], [2.101, 10.216, 2.907], [10.167, 4.026, 1.016], [0.967, 9.596, 6.176], [3.406, 2.386, 9.894], [3.126, 8.01, 9.829], [2.351, 2.07, 5.093], [10.78, 10.103, 8.555], [5.247, 6.83, 4.652], [5.192, 8.798, 2.859], [9.272, 1.15, 9.142], [7.207, 3.422, 5.172], [0.877, 3.5, 8.965], [4.745, 3.137, 5.029], [8.396, 10.861, 1.501], [6.833, 6.076, 10.237], [9.825, 6.913, 6.007], [2.32, 10.199, 8.687], [3.052, 6.069, 1.476], [9.314, 6.35, 0.323], [9.719, 7.438, 3.261], [10.107, 5.207, 8.062], [7.484, 8.106, 4.111], [3.785, 2.403, 7.375], [8.043, 10.002, 8.422], [5.532, 9.346, 5.416], [9.985, 2.802, 7.22], [5.993, 1.239, 3.806], [7.706, 8.405, 10.467], [9.652, 4.238, 4.946], [7.345, 7.208, 1.681], [7.791, 5.439, 3.462], [1.312, 1.251, 7.262], [0.469, 5.944, 2.03]], "Si": [[2.788, 7.422, 8.312], [10.695, 5.545, 0.63], [0.213, 2.921, 1.689], [9.927, 0.033, 2.017], [6.099, 2.205, 5.112], [2.745, 1.431, 6.583], [5.854, 8.303, 4.258], [3.197, 9.622, 10.001], [7.852, 6.921, 0.138], [1.536, 9.773, 1.494], [8.216, 6.988, 3.127], [9.119, 6.24, 7.304], [8.329, 3.993, 4.108], [6.127, 4.58, 10.229], [9.404, 10.936, 8.138], [5.304, 1.951, 2.48], [0.043, 3.951, 7.667], [3.317, 3.023, 4.196], [1.061, 9.483, 7.794], [7.743, 8.445, 8.795], [1.831, 6.901, 2.1], [4.569, 2.492, 8.808]]}}, "structure_relaxed_by_dft": {"cubic_cell_side_angstrom": 10.994, "positions_angstrom": {"La": [[1.056, 1.371, 9.752], [7.967, 2.269, 0.976], [10.73, 1.878, 5.176], [2.981, 9.244, 4.778], [5.305, 6.228, 7.0], [9.768, 9.061, 5.069], [0.561, 5.43, 4.56], [5.451, 10.432, 7.499], [7.794, 2.889, 7.86], [4.846, 5.335, 2.662], [2.638, 4.627, 10.384], [6.155, 9.823, 1.005]], "O": [[8.625, 2.761, 3.087], [0.705, 5.773, 10.476], [10.977, 10.124, 1.155], [8.931, 7.493, 8.316], [7.613, 5.503, 7.145], [6.321, 8.112, 8.053], [1.444, 2.832, 0.669], [3.624, 8.055, 7.088], [0.538, 3.123, 3.238], [2.904, 4.541, 3.952], [6.48, 1.357, 6.38], [1.188, 7.865, 8.089], [7.4, 3.628, 10.199], [1.96, 7.287, 3.674], [6.088, 3.345, 2.282], [3.178, 5.836, 8.301], [10.321, 1.52, 1.39], [10.069, 10.902, 3.582], [4.756, 9.995, 9.974], [9.391, 0.087, 6.503], [5.312, 4.083, 8.776], [1.599, 8.171, 1.195], [3.713, 2.267, 2.779], [1.0, 4.191, 6.395], [3.537, 0.068, 6.241], [2.422, 10.338, 0.202], [5.837, 1.517, 8.875], [4.979, 4.662, 0.307], [5.675, 1.017, 1.205], [2.076, 10.219, 2.897], [10.129, 4.006, 1.012], [0.947, 9.566, 6.159], [3.4, 2.35, 9.865], [3.128, 7.976, 9.793], [2.328, 2.056, 5.083], [10.738, 10.105, 8.552], [5.233, 6.774, 4.644], [5.157, 8.717, 2.829], [9.221, 1.186, 9.127], [7.176, 3.428, 5.136], [0.841, 3.458, 8.988], [4.724, 3.111, 5.021], [8.365, 10.819, 1.452], [6.781, 6.093, 10.188], [9.801, 6.866, 5.975], [2.32, 10.171, 8.655], [3.037, 6.032, 1.49], [9.267, 6.324, 0.315], [9.696, 7.473, 3.214], [10.048, 5.161, 8.058], [7.454, 8.061, 4.11], [3.788, 2.4, 7.349], [8.011, 9.992, 8.389], [5.482, 9.309, 5.384], [9.966, 2.775, 7.179], [5.959, 1.223, 3.779], [7.691, 8.402, 10.424], [9.636, 4.208, 4.95], [7.307, 7.199, 1.674], [7.808, 5.416, 3.421], [1.304, 1.24, 7.273], [0.454, 5.924, 2.025]], "Si": [[2.739, 7.377, 8.291], [10.653, 5.529, 0.616], [0.217, 2.907, 1.692], [9.892, 0.013, 1.979], [6.087, 2.192, 5.085], [2.73, 1.428, 6.578], [5.822, 8.254, 4.241], [3.205, 9.59, 9.958], [7.816, 6.916, 0.131], [1.537, 9.748, 1.48], [8.203, 6.976, 3.101], [9.089, 6.209, 7.279], [8.325, 3.969, 4.087], [6.105, 4.585, 10.194], [9.365, 10.934, 8.119], [5.283, 1.952, 2.45], [0.051, 3.92, 7.666], [3.293, 3.015, 4.189], [1.045, 9.467, 7.779], [7.721, 8.432, 8.753], [1.816, 6.877, 2.102], [4.568, 2.486, 8.785]]}}, "run_times": ["melt and quench on the learned potential PET-MAD-S 1.6 (with VASP's single points, to correct its pressure), 6 runs (96 to 104 atoms): 4,577 to 7,259 s each on 4 vCPUs (AMD EPYC, Intel Xeon).", "r²SCAN+rVV10 relaxation in VASP, 6 runs (96 to 104 atoms): 460 to 3,489 s each on 16 vCPUs (AMD EPYC).", "r²SCAN response to a field in VASP, 4 runs (96 to 104 atoms): 1,430 to 2,830 s each on 16 vCPUs (AMD EPYC, Intel Xeon).", "r²SCAN+rVV10 force constants in VASP, 4 runs (96 to 104 atoms): 503 to 988 s each on 16 vCPUs (AMD EPYC, Intel Xeon).", "r²SCAN+rVV10 elastic constants in VASP, 6 runs (96 to 104 atoms): 940 to 1,733 s each on 16 vCPUs (AMD EPYC, Intel Xeon).", "HSE06 levels in VASP, 4 runs (96 to 104 atoms): 226 to 469 s each on 16 vCPUs (AMD EPYC).", "r²SCAN optical spectrum in VASP, 4 runs (96 to 104 atoms): 594 to 1,146 s each on 16 vCPUs (AMD EPYC, Intel Xeon).", "r²SCAN response to a field in VASP (again, by damped steps, as the Born charges had missed their sum rule) (96 atoms): 2,952 s on 16 vCPUs (AMD EPYC)."]}